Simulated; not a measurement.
{"formula": "MoF5", "space_group": "C2/m", "property": "relaxed structure and ground state", "method": {"name": "optB86b-vdW", "program": "VASP 6.6.1", "in_general": "The crystal is relaxed with density functional theory in VASP, a plane-wave PAW code, using optB86b-vdW, a nonlocal van der Waals functional, with spin. DFT starts from a learned potential's guess (PET-MAD or PET-OMat) where that lies near the starting structure, and from the starting structure too where the guess goes far. A few collinear magnetic orders are tried wherever a moment survives, and the relaxation keeps the starting symmetry unless such an order lowers it. All this is at 0 K, for perfectly ordered crystals, without zero-point energy, spin–orbit coupling or a Hubbard U. VASP gives the energies, forces and stresses, and our own optimiser moves the atoms and the cell, with the stress corrected for the finite cutoff."}, "caution": "Some of these results are doubtful; see the notes after them.", "values": {"volume_Å3_per_atom": 14.29, "density_g_per_cm3": 3.7, "formation_energy_eV_per_atom": -2.554, "band_gap_eV": 0.25, "least_direct_gap_eV": 0.25, "magnetic_order": "ferrimagnetic", "net_spin_moment_μB_per_formula_unit": 0.0, "largest_atomic_spin_moment_μB": 0.43}, "structure": {"cell": {"a": 9.529, "b": 14.274, "c": 5.083, "beta": 97.25}, "sites": [["Mo", "4g", 0, 0.2042, 0], ["Mo", "4i", 0.2582, 0, 0.7478], ["F", "4i", 0.132, 0, 0.4454], ["F", "4i", 0.3369, 0, 0.0945], ["F", "8j", 0.1084, 0.1864, 0.3189], ["F", "8j", 0.1156, 0.2939, 0.8766], ["F", "8j", 0.1266, 0.1016, 0.8701], ["F", "8j", 0.1275, 0.407, 0.3611]], "relaxed_in": "optB86b-vdW", "starting_structure": "a calculated one from the Materials Project", "before_relaxation": {"space_group": "C2/m", "cell": {"a": 9.505, "b": 14.109, "c": 5.052, "beta": 96.62}, "sites": [["Mo", "4g", 0, 0.2069, 0], ["Mo", "4i", 0.2596, 0, 0.7422], ["F", "4i", 0.1328, 0, 0.4434], ["F", "4i", 0.3372, 0, 0.0886], ["F", "8j", 0.1055, 0.1878, 0.3192], ["F", "8j", 0.1186, 0.2966, 0.8807], ["F", "8j", 0.1272, 0.1024, 0.8696], ["F", "8j", 0.1272, 0.4053, 0.3667]]}}, "notes_on_the_results": {"notes": ["Relaxed MoF₅: space group C2/m, 24 atoms in the primitive cell, 14.29 Å³ per atom, 3.70 g/cm³", "Neighbours: Mo1 and Mo2 have 6 F at 1.83 to 2.06 Å [MoF₆ octahedron, uneven bonds, angles 84 to 96°]. F1, F2, F3, F4 and F6 have 1 Mo at 1.83 to 1.85 Å. F5 has 2 Mo at 2.06 Å (178° apart).", "The strongest bonds, judged by their lengths, form separate Mo₄F₂₀ groups, and the shortest contact between those is F–F at 2.64 Å.", "Formation energy: −2.554 eV per atom, from bcc Mo (space group Im-3m) and F₂ molecules.", "Magnetism: ferrimagnetic, with no net moment. Its opposed Mo moments are equal, as in an antiferromagnet, and it counts as ferrimagnetic only because no symmetry relates their sites. Spins are opposed in all of the Mo1–Mo2 pairs at 4.12 Å and in all at 4.90 Å. The pairs that F bridges at over 140° are Mo–F–Mo at 4.12 Å (178°), all opposed. The moments within atomic spheres, whose radii are about 0.4 of each atom's shortest bond and so grow with it, are Mo1 0.43, Mo2 −0.43, F4 0.06, F6 −0.06 μB.", "No state is clearly lower than this one, of those found from 14 collinear starts. On the structure relaxed from parallel spins, rougher runs with fewer k-points give the states these energies in meV per Mo, by the share of pairs that are opposed: all of Mo1–Mo2 at 4.11 Å, half at 4.91 Å and all of Mo1–Mo1 at 5.07 Å, −34; all of Mo1–Mo2 at 4.11 Å, all at 4.91 Å and all of Mo1–Mo1 at 5.07 Å, −34; this order (all of Mo1–Mo2 at 4.11 Å, all at 4.91 Å and none of Mo1–Mo1 at 5.07 Å), −33; parallel, 0. With each relaxed and with the full k-points, this state lies 37 meV per Mo below parallel spins. The order that is lowest in the list has no final run to set against this one, so the pattern of the opposed spins is in doubt. The list leaves out further states, from −32 up.", "Band gap (optB86b-vdW): 0.25 eV, direct, at the zone-boundary point k = (0.5, 0.5, −0.5). Both edges belong to the spin of the negative moments. The valence bands are as high at Γ, to within 0.01 eV. The conduction bands are as low at a point near k = (0.6, 0, −0.51), to within 0.01 eV. Here k is in the reciprocal axes of the conventional cell."], "on_the_method": {"caveats": ["The order that is lowest in the list has no final run to set against this one, so the pattern of the opposed spins is in doubt."]}}, "run_times": {"this_calculation": ["VASP, optB86b-vdW single point, 20 runs (light settings): from 1.8 min (24 atoms, 16 k-points, spin-polarised) to 12 min (48 atoms, 24 k-points, spin-polarised) on 32 vCPUs, summing to 1.8 h.", "The learned potential PET-OMat, finite-difference Hessian to precondition DFT's relaxation, 6 runs: from 9 s (24 atoms) to 13 s (48 atoms) on 4 vCPUs (AMD EPYC), summing to 69 s.", "VASP, optB86b-vdW relaxation, 6 runs (spin-polarised): from 11 min (24 atoms, 36 k-points, 5 steps) to 45 min (48 atoms, 45 k-points, 3 steps) on 32 vCPUs, summing to 2.6 h.", "VASP, optB86b-vdW single point with band energies (24 atoms, 90 k-points, bands at 201 k-points, spin-polarised): 14 min on 32 vCPUs (AMD EPYC).", "Together these used 151 vCPU-hours."]}}